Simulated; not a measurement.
{"formula": "NaAgCuF6", "space_group": "P4_2nm", "property": "magnetic ground state among collinear orders", "method": {"name": "r²SCAN", "program": "dft", "known_error": "On insulators without a U in our tests, it told rightly whether a magnet has a net moment or is an antiferromagnet in 124 of 135, missed measured ordered moments by 0.4 μB on average, and gave an order to 9 of 22 that really have none. Its competing phases and elements may have used any of our builds. Put on one zero, their energies agreed within 0.13 meV per atom in nine of ten, but about one magnetic run in fifty ended in another state."}, "notes": ["The moments are spins alone, and a site's is that within a sphere whose radius is about 0.4 of its atom's shortest bond.", "A label such as F1 counts that element's sites, in the structure's order."], "caution": "Some of these results are doubtful; see the notes after them.", "structure": {"cell": {"a": 4.83, "c": 9.896}, "sites": [["Na", "2a", 0, 0, 0], ["Ag", "2a", 0, 0, 0.3272], ["Cu", "2a", 0, 0, 0.6651], ["F", "4c", 0.1821, 0.1821, 0.5228], ["F", "4c", 0.1949, 0.1949, 0.8099], ["F", "4c", 0.2269, 0.2269, 0.1677]], "relaxed_in": "r²SCAN", "starting_structure": "a calculated one from the Alexandria database"}, "values": {"magnetic_order": "antiferromagnetic", "kind_of_order_is_decided_in_this_method": true, "net_moment_μB_per_formula_unit": 0.0, "site_moments_μB": {"Ag": [0.52, -0.52], "Cu": [1.12, -1.12], "F1": [0.17, -0.17], "F3": [0.07, -0.07]}, "list_of_orders": [{"order": "the ground state's order (spins opposed in none of the Ag–Cu pairs at 3.34 Å, all at 3.77 Å and none of the Ag–Ag pairs at 4.83 Å)", "energy_meV_per_magnetic_atom": -9.8}, {"order": "Ag opposed to Cu (spins opposed in all of the Ag–Cu pairs at 3.34 Å, all at 3.77 Å and none of the Ag–Ag pairs at 4.83 Å)", "energy_meV_per_magnetic_atom": 0}, {"order": "spins opposed in none of the Ag–Cu pairs at 3.34 Å, half at 3.77 Å and all of the Ag–Ag pairs at 4.83 Å", "energy_meV_per_magnetic_atom": 3.1}]}, "ground_state": {"method": "r²SCAN", "program": "dft", "energy_above_hull_meV_per_atom": 21}, "notes_on_the_results": {"notes": ["By their coarse meshes of k-points, the list's energies can be several meV off.", "Spins are parallel out to 3.34 Å, and opposed in all of the Ag–Cu pairs at 3.77 Å and in none of the Ag–Ag pairs at 4.83 Å. The spins form alternating (100) layers, 2.4 Å apart.", "This is the lowest state found from 16 collinear starts. The list's distances and energies, per Ag or Cu atom, are from rougher runs with fewer k-points, on the structure relaxed from parallel spins. With the full k-points, and relaxed only where that promised a gain, this state lies 9.7 meV per Ag or Cu atom below the state that parallel spins led to. Relaxing this order promised next to no gain, so its structure is the one to which the parallel start relaxed. Some spins of a parallel start turned over by themselves, so there is no relaxed parallel state to compare with. The list leaves out further states, from +11.7 up.", "Without a U, the gap in r²SCAN of a compound with moments on an open d shell can be several times too narrow."]}}